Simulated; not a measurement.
{"formula": "Ra2TeSe", "space_group": "R-3m", "property": "refractive index and optical absorption", "method": {"name": "r²SCAN with spin–orbit coupling, by independent particles, with the shift that would give HSE06's gap without the coupling, and without excitons, local fields or phonons", "program": "dft", "known_error": "In our tests it missed 15 measured gaps of compounds of Tl, Pb or Bi by 0.4 eV on average, mostly too low, and eight refractive indices were 4% too high."}, "notes": ["Each transition is smeared by 0.1 eV, which limits how well an onset is placed.", "The onsets share the error of HSE06's gap. In our tests on 150 semiconductors to which it gave 1 to 4 eV, HSE06 missed the measured gap by 0.3 eV on average, and was up to about 1 eV too narrow in ionic ones.", "The remaining notes are on the crystal's structure and ground state.", "Nearly all the compounds of Ra from which the hull is built are copies of like elements' compounds, so a missing competing phase is likelier than usual.", "The gap in r²SCAN+rVV10 is typically 20 to 30% too narrow, by our tests.", "With spin–orbit coupling a gap in r²SCAN+rVV10 is usually too narrow, so it needn't be nearer the real one than the gap without."], "structure": {"cell": {"a": 4.95, "c": 24.321}, "sites": [["Ra", "6c", 0, 0, 0.2451], ["Te", "3a", 0, 0, 0], ["Se", "3b", 0, 0, 0.5]], "relaxed_in": "r²SCAN+rVV10", "starting_structure": "a guess, made by putting other elements into another crystal's structure, with its cell estimated from like compounds, by learned potentials and a fit to DFT's volumes"}, "values": {"refractive_index_at_long_wavelengths": 2.23, "electronic_permittivity": 4.98, "refractive_index_at_589_nm": 2.4, "birefringence_at_long_wavelengths": 0.007, "birefringence_at_589_nm": 0.005, "abbe_number": null, "onset_of_direct_absorption_at_1_per_μm_eV": 2.59, "onset_above_band_gap_eV": 0.19, "onset_of_direct_absorption_at_10_per_μm_eV": 3.26, "direct_absorption_at_589_nm_per_μm": 0, "efficiency_of_an_ideal_solar_cell_0.5_μm_thick_by_direct_absorption_percent": 9.4}, "ground_state": {"method": "r²SCAN+rVV10", "program": "dft", "energy_above_hull_meV_per_atom": 11, "magnetic_order": "none"}, "notes_on_the_results": {"notes": ["Every transition is moved up by 0.40 eV, which without the coupling would make the least direct gap 2.85 eV, as in HSE06. The coupling narrows r²SCAN's least direct gap by 0.26 eV, to 2.19 eV, which the shift makes 2.59 eV. It narrows r²SCAN's band gap by 0.24 eV, and the same change turns the 2.64 eV in HSE06 into 2.40 eV.", "The polarisations' onsets lie close together: their spread, from where one reaches 1 per μm to where all do, is 0.01 eV.", "Up to 10 eV, the mean ε₂, smoothed by 0.1 eV, has a peak of 7.3 at 6.8 eV.", "The mean index rises by 0.2101 from 656 to 486 nm, for an Abbe number of 6.7, which doesn't count, since the crystal absorbs at or near those wavelengths.", "Sunlight (AM1.5G) offers 7.5 mA/cm² above the band gap of 2.40 eV, of which a film 500 nm thick on a mirror, with no reflection at its front, absorbs 4.9 by direct transitions. With only the radiative loss of a perfect absorber with that gap, a film's efficiency would be 9.4%.", "Without the coupling, by the same functional and shift, absorption would reach 1 per μm at 2.85 eV, which is 0.21 eV above its band gap of 2.64 eV; the index at 589 nm would be 2.38; the Abbe number would be 8.9; a film's efficiency would be 5.7%."]}, "run_times": {"this_property": ["r²SCAN single point, 2 runs (4 atoms): 7 s (64 k-points) and 17 s (256 k-points) on 4 vCPUs (Intel Xeon).", "r²SCAN single point with band energies, 2 runs (4 atoms, 64 k-points): 8 s (bands at 56 k-points) and 9 s (bands at 22 k-points) on 4 vCPUs.", "HSE06 single point with band energies (4 atoms, 64 k-points, bands at 2 k-points): 25 s on 16 vCPUs (Intel Xeon).", "r²SCAN+SOC single point with band energies (4 atoms, 64 k-points, with a search for the band edges over many further k-points): 63 s on 16 vCPUs (Intel Xeon).", "r²SCAN+SOC single point with independent-particle optics (4 atoms, 108 k-points, 13,500-point k-mesh for the optics, 80 empty bands): 33 min on 32 vCPUs (Intel Xeon).", "r²SCAN single point with independent-particle optics (4 atoms, 108 k-points, 13,500-point k-mesh for the optics, 40 empty bands): 5.0 min on 16 vCPUs (Intel Xeon).", "r²SCAN single point with independent-particle optics (4 atoms, 108 k-points, 40 empty bands, k·p interpolation between the k-points): 3.5 min on 4 vCPUs (Intel Xeon).", "Together these used 20 vCPU-hours."]}}